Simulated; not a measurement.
{"formula": "Ba2CaAu4Sn3", "space_group": "P-4m2", "property": "orbital make-up of the electronic states", "method": {"name": "r²SCAN, with Löwdin's projections of the states", "program": "our DFT code", "known_error": "In our tests on 61 crystals, our DFT code and VASP agreed within 0.05 eV on a centre and 1 point on a share nine times in ten, but another choice of orbitals often changes a share by 10 to 60% of itself, and typically moves a centre by 0.1 eV, or by 0.3 for an early metal's d and 0.7 for a metal's p."}, "notes": ["Our DFT code projects the states on free atoms' orbitals, made orthogonal by Löwdin's method, and our own script averages over energy, so counts and shares are approximate.", "A shell's centre is the mean energy of the middle 80% of its filled states, over all its element's atoms, and its marks are the means around their 10% and 90% points. Its count includes its share of the bonds, so a formally empty shell has one too.", "Energies are from the Fermi level, and states are counted down to −12 eV, or −17 for Ba 5p, Sn 5s and Sn 5p. A shell may have gaps between its marks, so its centre is a mean and needn't be a level. Weight in a distant band can pull a mark far out, and the centre too.", "Densities of states are of both spins, and are converged to about 5%, except beside narrow peaks and in dips. Those at the Fermi level are averaged over about 0.1 eV, so beside a steep edge they take in its tail.", "The rest of the states lies in shells that aren't named, such as most elements' outer s, or in no orbital, as between the atoms. Most metals' empty p shells aren't projected on, so their neighbours' counts and shares take in part of that weight.", "The empty d shells of Ba and Ca are projected on for the shares, and not for the counts.", "The d shells of Ba and Ca are wide enough to take in part of the neighbours' states, so their weight at the Fermi level can be too high.", "These states are calculated without spin–orbit coupling, which would split Au 5d, Ba 5p and Sn 5p."], "structure": {"cell": {"a": 4.864, "c": 11.468}, "sites": [["Ba", "2g", 0, 0.5, 0.2711], ["Ca", "1a", 0, 0, 0], ["Au", "1c", 0.5, 0.5, 0.5], ["Au", "1d", 0, 0, 0.5], ["Au", "2g", 0, 0.5, 0.8595], ["Sn", "1b", 0.5, 0.5, 0], ["Sn", "2g", 0, 0.5, 0.6218]], "relaxed_in": "r²SCAN", "starting_structure": "a calculated one from the Alexandria database"}, "values": {"filled_shells": {"Ba 5p": {"electrons_per_atom": 6.0, "centre_eV": -13.88, "lower_mark_eV": -14.0, "upper_mark_eV": -13.6}, "Au 5d": {"electrons_per_atom": 9.7, "centre_eV": -4.8, "lower_mark_eV": -5.5, "upper_mark_eV": -3.8}, "Sn 5s": {"electrons_per_atom": 1.7, "centre_eV": -7.32, "lower_mark_eV": -8.9, "upper_mark_eV": -2.4}, "Sn 5p": {"electrons_per_atom": 3.4, "centre_eV": -2.55, "lower_mark_eV": -5.6, "upper_mark_eV": -0.4}}, "states_at_the_fermi_level_per_eV_per_atom": 0.4, "mean_states_per_eV_per_atom_in_ranges_from_the_fermi_level": {"−1.5 to 0 eV": 0.49, "−0.3 to 0 eV": 0.43, "0 to 0.3 eV": 0.43, "0 to 1.5 eV": 0.4}, "shares_at_the_fermi_level_percent": {"Sn 5p": 38, "Ba 5d": 25, "Au 5d": 8, "Ca 3d": 7, "Sn 5s": 3, "the rest": 20}, "states_at_the_fermi_level_per_eV_per_atom_of_its_element": {"Ba 5d": 0.49, "Ca 3d": 0.28, "Au 5d": 0.08, "Sn 5s": 0.033, "Sn 5p": 0.5}}, "ground_state": {"method": "r²SCAN", "program": "our DFT code", "energy_above_hull_meV_per_atom": 53, "magnetic_order": "none"}, "notes_on_the_results": {"notes": ["Within 1.5 eV of the Fermi level the density of states, per eV and atom and averaged over about 0.1 eV, is highest (0.64) at −0.80 eV. It stays above half of that from −1.93 to +1.28 eV, which reaches beyond those 1.5 eV. Within 1.5 eV of the Fermi level it is lowest (0.26) at +1.45 eV."]}, "run_times": {"this_property": ["Our DFT code, r²SCAN single point with density of states, 2 runs (10 atoms, 147 k-points, 1,176-point k-mesh for the density of states): 48 to 64 s each on 16 vCPUs.", "Of these, the runs added for the analysis of the shells (methods run: r²SCAN) used 13 vCPU-minutes.", "Of these, the runs added for the analysis of the Fermi level (methods run: r²SCAN) used 17 vCPU-minutes.", "A calculation may also rest on runs that weren't added for it."]}}